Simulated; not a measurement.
{"formula": "Ba2BiGeS5", "space_group": "Cmc2_1", "property": "plasma frequency and Fermi velocity", "method": {"name": "r²SCAN+rVV10", "program": "The DFT code and BoltzTraP2 26.3.1", "known_error": "In our tests on 28 metals, its plasma frequencies missed the measured ones by 13% in the median and were mostly too high, most of all in the magnets Fe and FeSn, at 1.7 and 2.6 times the measured."}, "notes": ["BoltzTraP2 interpolated the bands from 220 irreducible k-points. The sums over the Fermi surface are at 300 K, without spin–orbit coupling. The plasma frequency is Drude's, unscreened. All electrons are taken to have one mean free path λ, which isn't calculated. Correlations that make electrons heavier are left out."], "caution": "Some of these results are doubtful; see the notes after them.", "structure": {"cell": {"a": 4.358, "b": 17.699, "c": 12.523}, "sites": [["Ba", "4a", 0, 0.114, 0], ["Ba", "4a", 0, 0.1283, 0.3595], ["Bi", "4a", 0, 0.2041, 0.6561], ["Ge", "4a", 0, 0.4518, 0.2568], ["S", "4a", 0, 0.0286, 0.6872], ["S", "4a", 0, 0.2927, 0.0143], ["S", "4a", 0, 0.3242, 0.3124], ["S", "4a", 0, 0.3489, 0.6787], ["S", "4a", 0, 0.4947, 0.9204]], "relaxed_in": "r²SCAN+rVV10", "starting_structure": "a calculated one from the Alexandria database"}, "values": {"plasma_frequency_eV": 2.35, "rms_fermi_velocity_1e5_m_per_s": 12.1, "resistivity_times_mean_free_path_1e-16_ohm_m2": 107, "lowest_plasma_frequency_eV": 0.07, "highest_plasma_frequency_eV": 4.07, "resistivity_times_mean_free_path_along_best_axis_1e-16_ohm_m2": 35.8, "resistivity_times_mean_free_path_along_worst_axis_1e-16_ohm_m2": null}, "ground_state": {"method": "r²SCAN+rVV10", "program": "dft", "energy_above_hull_meV_per_atom": 44, "magnetic_order": "none"}, "notes_on_the_results": {"notes": ["The plasma frequency is 4.07 eV along a, 0.22 along c and 0.07 along b, with a root mean square of 2.35. On their own k-mesh, these sums have 0.039 states per eV and atom at the Fermi level.", "The resistivity times λ is 35.8 × 10⁻¹⁶ Ω m² along a, 12000 along c and over 100000 along b, with a harmonic mean of 107. A product of over 999 isn't given as a value, since it is only rough, and the k-mesh's noise can make it far too low.", "A plasma frequency under 0.2 eV may be mostly the k-mesh's noise.", "Its free electrons move almost only along one direction. Such a metal often opens a gap by a Peierls distortion, which needs a larger cell or less symmetry than the relaxation allows.", "The remaining notes are on the crystal's structure and ground state.", "Spin–orbit coupling takes the ground state's density of states at the Fermi level from 0.04 to 0.10 per eV per atom."]}, "run_times": {"this_property": ["r²SCAN+rVV10 single point with band energies, 5 runs (18 atoms, 120 k-points): from 21 s (bands at 48 k-points) to 71 s (bands at 320 k-points) on 16 vCPUs (AMD EPYC), summing to 3.8 min.", "BoltzTraP2, band interpolation and Boltzmann transport, 3 runs (18 atoms, 4 bands): from 3 s (48 irreducible k-points) to 3 s (220 irreducible k-points) on 4 vCPUs (AMD EPYC), summing to 9 s.", "Together these used 61 vCPU-minutes."]}}